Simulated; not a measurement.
{"formula": "Zn3(VO)2(PO4)4", "space_group": "Fmm2", "property": "dielectric response", "method": {"name": "r²SCAN perturbation theory, at 0 K", "program": "dft"}, "notes": ["The indices and the reflectance, at normal incidence, hold well below the gap and above the vibrations, and the polarisability is by Clausius and Mossotti's relation. A single permittivity is a mean over directions, and the single index and the reflectance follow from the mean electronic permittivity. The principal indices are listed lowest first, and the birefringence is their spread.", "Tensors have x along a and y in the plane of a and b, and a Born tensor is that of the atom at its site's listed position, with a row for each direction of the field. An element's sites are numbered in the structure's order.", "The listed frequencies are harmonic, at Γ and transverse, with each degenerate set given once, and a negative one is imaginary. Stability away from Γ wasn't calculated.", "The remaining notes are on the crystal's structure and ground state.", "The gap in r²SCAN is typically 20 to 30% too narrow, by our tests."], "caution": "Some of these results are doubtful; see the notes after them.", "values": {"static_permittivity": null, "electronic_permittivity": 3.36, "ionic_permittivity": null, "refractive_index": 1.83, "principal_refractive_indices": [1.674, 1.89, 1.926], "birefringence": 0.252, "reflectance_below_the_gap": 0.087, "electronic_polarisability_Å3_per_formula_unit": 36.5, "static_permittivity_tensor": null, "electronic_permittivity_tensor": [[3.57, 0, 0], [0, 3.71, 0], [0, 0, 2.8]], "born_charges_e": [{"site": "Zn1", "mean": 2.31, "tensor": [[2.21, 0, 0], [0, 2.18, 0], [0, 0, 2.53]]}, {"site": "Zn2", "mean": 2.38, "tensor": [[2.36, 0, 0], [0, 2.37, 0.01], [0, 0.14, 2.41]]}, {"site": "V", "mean": 4.57, "tensor": [[5.3, 1.4, 0], [-0.75, 5.63, 0], [0, 0, 2.78]]}, {"site": "P1", "mean": 3.83, "tensor": [[5.03, 0, 0], [0, 3.05, 0.12], [0, 0.19, 3.4]]}, {"site": "P2", "mean": 4.33, "tensor": [[3.4, 0, 0.09], [0, 6.54, 0], [-0.12, 0, 3.05]]}, {"site": "O1", "mean": -0.84, "tensor": [[-0.36, -0.15, 0], [0.15, -0.3, 0], [0, 0, -1.85]]}, {"site": "O2", "mean": -1.63, "tensor": [[-1.33, 0, 0], [0, -1.69, 0.85], [0, 0.66, -1.87]]}, {"site": "O3", "mean": -1.62, "tensor": [[-1.16, 0, 0], [0, -1.1, -0.59], [0, -0.57, -2.6]]}, {"site": "O4", "mean": -1.81, "tensor": [[-1.99, 0, 0.73], [0, -1.95, 0], [0.6, 0, -1.49]]}, {"site": "O5", "mean": -1.59, "tensor": [[-1.63, 0, -0.71], [0, -1.35, 0], [-0.65, 0, -1.78]]}, {"site": "O6", "mean": -2.18, "tensor": [[-4.03, 0.25, 0.43], [0.27, -1.58, 0.29], [0.24, 0.24, -0.94]]}, {"site": "O7", "mean": -2.21, "tensor": [[-1.33, 0.81, 0.03], [0.62, -4.57, 0.26], [0, 0.07, -0.72]]}], "infrared_active_frequencies_cm-1": [-14, 49, 75, 89, 104, 111, 131, 138, 142, 144, 151, 176, 183, 186, 190, 198, 209, 228, 251, 256, 269, 273, 279, 300, 310, 314, 316, 333, 362, 370, 382, 392, 404, 422, 430, 443, 462, 464, 544, 552, 561, 561, 572, 609, 612, 635, 658, 675, 833, 903, 924, 938, 939, 978, 990, 1015, 1064, 1154, 1166, 1181, 1188, 1297, 1323], "permittivity_that_each_adds": null, "other_optical_frequencies_cm-1": [58, 103, 135, 159, 189, 282, 332, 399, 412, 485, 508, 576, 859, 1008, 1104], "highest_polar_longitudinal_frequency_cm-1": 1354}, "structure": {"cell": {"a": 12.156, "b": 12.318, "c": 9.282}, "sites": [["Zn", "4a", 0, 0, 0], ["Zn", "8c", 0, 0.119, 0.3936], ["V", "8b", 0.25, 0.25, 0.2121], ["P", "8c", 0, 0.1889, 0.7412], ["P", "8d", 0.1953, 0, 0.2383], ["O", "8b", 0.25, 0.25, 0.0437], ["O", "8c", 0, 0.1161, 0.8673], ["O", "8c", 0, 0.1416, 0.5935], ["O", "8d", 0.1109, 0, 0.3637], ["O", "8d", 0.1398, 0, 0.0939], ["O", "16e", 0.0985, 0.2274, 0.2623], ["O", "16e", 0.2318, 0.1027, 0.7586]], "relaxed_in": "r²SCAN", "starting_structure": "a calculated one from the Alexandria database"}, "ground_state": {"method": "r²SCAN", "program": "dft", "energy_above_hull_meV_per_atom": 48, "magnetic_order": "none"}, "notes_on_the_results": {"notes": ["The static permittivity is too unsure to count as a result. A polar vibration, at 14i cm⁻¹, is too near zero to tell whether the crystal would distort, since for such a vibration a real frequency under 31 cm⁻¹ can't be told from an imaginary one. From the electrons and the real vibrations alone, the static permittivity would be 11.7 along a, 11.4 along b and 4.84 along c, with a mean of 9.32.", "The lowest optical vibration's kinetic energy is 89% O, and the highest one's 64% O and 36% P.", "By site, the lowest vibration's kinetic energy is 37% O2, 31% O3 and 14% O6."], "on_the_method": {"known_error": "In our tests against measurements, in r²SCAN, electronic permittivities under 5, in transition metals' compounds, were typically 10% off (4 crystals)."}}, "run_times": {"this_property": ["r²SCAN DFPT Γ-point phonons, permittivity and Born charges with their ground state (27 atoms, 4×4×4 k-mesh, further k-points of its own for the field's response): 1.9 min on 16 vCPUs (AMD EPYC)."]}}